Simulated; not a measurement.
{"formula": "NdCoSi", "space_group": "P4/nmm", "property": "electric field gradients and quadrupole couplings", "method": {"name": "r²SCAN", "program": "our DFT code", "known_error": "In our tests on 74 crystals, none a known magnet or with a U, 83 quadrupole couplings lay typically 10% from the measured ones, but small ones can be far off, and in four salts with nearly degenerate d orbitals Fe's Mössbauer splittings were mostly 1.6 to 3 times too large."}, "notes": ["The gradients are for atoms at rest. Vzz is the tensor's principal value of largest size. A coupling is the size of eQVzz/h, for the isotope's tabulated quadrupole moment Q (Stone, IAEA, INDC(NDS)-0833, 2021).", "The gradients are those of the magnetic state, whose order, uneven filling of the orbitals or slight distortion can give a site a gradient or an asymmetry that the structure's symmetry forbids. Where it makes a site's atoms differ, the largest is given. An NQR line leaves out the hyperfine field of that order, which would split it.", "In our tests on five metals of lanthanides with 4f in the core, each relaxed in both codes, our DFT code's and VASP's gradients at atoms other than the lanthanide and Pt differed by up to a quarter, and small ones and their asymmetries by more.", "Any hyperfine field from the 4f moments of Nd is left out.", "The remaining notes are on the crystal's structure and ground state.", "Nd is calculated as trivalent, with its 4f electrons held in the core, so their moment and levels are left out. Its PAW file is pslibrary's, regenerated with an added f projector that was set by agreement with VASP.", "r²SCAN can give a metal moments that are too large, or that the real one lacks, and can choose the wrong order."], "caution": "Some of these results are doubtful; see the notes after them.", "structure": {"origin_choice": 2, "cell": {"a": 4.033, "c": 7.024}, "sites": [["Nd", "2c", 0.25, 0.25, 0.31], ["Co", "2a", 0.75, 0.25, 0], ["Si", "2c", 0.25, 0.25, 0.8327]], "relaxed_in": "r²SCAN", "starting_structure": "a calculated one from the Materials Project"}, "values": {"sites": {"Nd": {"Vzz_1e21_V_per_m2": null}, "Co": {"Vzz_1e21_V_per_m2": -4.92, "asymmetry": 0.74, "Vzz_axis": "along c", "isotope": "59Co", "quadrupole_coupling_size_MHz": 49.9, "highest_NQR_line_MHz": 10.1}, "Si": {"Vzz_1e21_V_per_m2": 1.09, "asymmetry": 0.31}}}, "ground_state": {"method": "r²SCAN", "program": "our DFT code", "energy_above_hull_meV_per_atom": 0, "magnetic_order_without_4f_moments": "antiferromagnetic"}, "notes_on_the_results": {"notes": ["In 10²¹ V/m², Vzz comes out as +2.65 (asymmetry 0.36) at Nd. That isn't given as a value, since the 4f electrons are frozen as a round shell, which leaves out their own gradient.", "By Löwdin's projections, Co's d orbitals hold 7.92 electrons, and dxy + dx²−y² − (dxz + dyz)/2 − dz² is −0.17, with z along the axis of Vzz. These counts move charge from anions to cations, so they compare only between sites with like neighbours, and to about 0.03 electron. A positive imbalance makes Vzz more positive, but uneven p orbitals, which aren't counted, often outweigh it.", "At Si, a coarser mesh of k-points may change the gradient by up to a quarter, or by 0.04 × 10²¹ V/m² where it is small.", "The remaining notes are on the crystal's structure and ground state.", "Learned potentials relaxed some other structures of this formula and put them higher, and DFT didn't calculate them, so one may still be lower.", "In its magnetic order, a distortion strains the crystal by up to 0.9%, which is averaged out in the structure that is given."]}, "run_times": {"this_property": ["Our DFT code, r²SCAN single point with electric field gradients, 2 runs (12 atoms, spin-polarised): 33 s (360 k-points) and 81 s (864 k-points) on 16 vCPUs (AMD EPYC).", "Our DFT code, r²SCAN single point (12 atoms, 360 k-points, spin-polarised): 36 s on 16 vCPUs (AMD EPYC).", "Together these used 40 vCPU-minutes."]}}